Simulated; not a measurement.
{"formula": "AcV3O9", "space_group": "C222_1", "property": "electric field gradients and quadrupole couplings", "method": {"name": "r²SCAN", "program": "dft", "known_error": "In our tests on 74 crystals, 83 quadrupole couplings of various elements lay typically 10% from the measured ones, and within 25% four times in five, though small ones can be far off."}, "notes": ["The gradients are for atoms at rest. Vzz is the tensor's principal value of largest size. A coupling is the size of eQVzz/h, for the isotope's tabulated quadrupole moment Q (Stone, IAEA, INDC(NDS)-0833, 2021). A site's number counts its element's sites in the structure's order.", "We haven't compared a gradient at Ac with measurement, so the known error doesn't cover it.", "The values leave out spin–orbit coupling.", "The remaining notes are on the crystal's structure and ground state.", "In our tests on thirteen oxides of pentavalent V, the gap in r²SCAN was from 13% narrower than the measured one to 30% wider, and more often wider."], "caution": "Some of these results are doubtful; see the notes after them.", "values": {"sites": {"Ac": {"Vzz_1e21_V_per_m2": 18.2, "asymmetry": 0.22}, "V1": {"Vzz_1e21_V_per_m2": 3.4, "asymmetry": 0.34, "Vzz_axis": "at 66° to its shortest bond (to O)", "isotope": "51V", "quadrupole_coupling_size_MHz": 4.27, "highest_NQR_line_MHz": 0.905}, "V2": {"Vzz_1e21_V_per_m2": 5.27, "asymmetry": 0.9, "Vzz_axis": "at 88° to its shortest bond (to O)", "isotope": "51V", "quadrupole_coupling_size_MHz": 6.63, "highest_NQR_line_MHz": 1.3}, "O1": {"Vzz_1e21_V_per_m2": 3.62, "asymmetry": 0.16, "isotope": "17O", "quadrupole_coupling_size_MHz": 2.24, "highest_NQR_line_MHz": 0.669}, "O2": {"Vzz_1e21_V_per_m2": -3.53, "asymmetry": 0.11, "isotope": "17O", "quadrupole_coupling_size_MHz": 2.18, "highest_NQR_line_MHz": 0.654}, "O3": {"Vzz_1e21_V_per_m2": 1.77, "asymmetry": 0.49, "isotope": "17O", "quadrupole_coupling_size_MHz": 1.1, "highest_NQR_line_MHz": 0.316}, "O4": {"Vzz_1e21_V_per_m2": 4.03, "asymmetry": 0.33, "isotope": "17O", "quadrupole_coupling_size_MHz": 2.5, "highest_NQR_line_MHz": 0.734}, "O5": {"Vzz_1e21_V_per_m2": -3.23, "asymmetry": 0.12, "isotope": "17O", "quadrupole_coupling_size_MHz": 2.0, "highest_NQR_line_MHz": 0.599}}}, "structure": {"cell": {"a": 9.237, "b": 12.195, "c": 7.906}, "sites": [["Ac", "4a", 0.1199, 0, 0], ["V", "4a", 0.7514, 0, 0], ["V", "8c", 0.0123, 0.3226, 0.4635], ["O", "4b", 0, 0.3625, 0.25], ["O", "8c", 0.0023, 0.1888, 0.0181], ["O", "8c", 0.1403, 0.0205, 0.6667], ["O", "8c", 0.1411, 0.3888, 0.9441], ["O", "8c", 0.1667, 0.3698, 0.5395]], "relaxed_in": "r²SCAN", "starting_structure": "a calculated one from the Alexandria database"}, "ground_state": {"method": "r²SCAN", "program": "dft", "energy_above_hull_meV_per_atom": 14, "magnetic_order": "none"}, "notes_on_the_results": {"notes": ["By Löwdin's projections, V1's d orbitals hold 3.24 electrons, and dxy + dx²−y² − (dxz + dyz)/2 − dz² is +0.06, with z along the axis of Vzz; V2's d orbitals hold 3.25 electrons, and dxy + dx²−y² − (dxz + dyz)/2 − dz² is +0.20, with z along the axis of Vzz. These counts move charge from anions to cations, so they compare only between sites with like neighbours, and to about 0.03 electron. A positive imbalance makes Vzz more positive, but uneven p orbitals, which aren't counted, often outweigh it.", "Where the asymmetry is near 1, Vzz's sign and axis say little."]}, "run_times": {"this_property": ["r²SCAN single point with electric field gradients (26 atoms, 105 k-points): 49 s on 16 vCPUs (Intel Xeon).", "r²SCAN single point (26 atoms, 105 k-points): 36 s on 16 vCPUs (Intel Xeon).", "Together these used 23 vCPU-minutes."]}}